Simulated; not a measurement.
{"formula": "CaTiIrO6", "space_group": "P-31c", "property": "band gap", "method": {"name": "HSE06, without phonons or spin–orbit coupling", "program": "dft", "known_error": "In our one test on a magnet of a 4d or 5d metal HSE06's gap was about 2 eV wider than the measured one, and in 44 magnetic insulators of 3d metals it missed by 0.7 eV on average."}, "notes": ["Whether the gap is direct is judged in the zone of the magnetic cell, which is twice as large as the crystal's primitive cell and folds its bands.", "Spin–orbit coupling, which is left out, may change this gap.", "The remaining notes are on the crystal's structure and ground state.", "The magnetic orders were compared without spin–orbit coupling, which is strong on Ir, and can change which is lowest.", "r²SCAN can choose the wrong magnetic order, or give one to a crystal that really has none."], "caution": "The crystal's structure or ground state is in some doubt; see the notes after the results.", "structure": {"cell": {"a": 5.121, "c": 10.014}, "sites": [["Ca", "2b", 0, 0, 0], ["Ti", "2c", "1/3", "2/3", 0.25], ["Ir", "2d", "2/3", "1/3", 0.25], ["O", "12i", 0.0049, 0.3695, 0.6443]], "relaxed_in": "r²SCAN", "starting_structure": "a calculated one from the Alexandria database"}, "values": {"band_gap_eV": 2.0, "gap_type": "indirect", "least_direct_gap_eV": 2.04, "band_gap_with_spin_orbit_eV": null}, "ground_state": {"method": "r²SCAN", "program": "dft", "energy_above_hull_meV_per_atom": 39, "band_gap_eV": 0.85, "band_gap_with_spin_orbit_eV": 0.73, "magnetic_order": "antiferromagnetic", "kind_of_order_is_decided_in_this_method": false}, "notes_on_the_results": {"notes": ["HSE06 with spin–orbit coupling isn't set up here for magnets. The change that the coupling makes in r²SCAN would leave a gap of 1.88 eV, but what it does to this partly filled shell there needn't hold in HSE06.", "The remaining notes are on the crystal's structure and ground state.", "The magnetic order is undecided, since the states that were compared may fill their orbitals differently.", "The ground state's band edges weren't searched for again with spin–orbit coupling, so its gap with that may be too wide."]}, "run_times": {"this_property": ["HSE06 single point with band energies (36 atoms, 16 k-points, bands at 8 k-points, spin-polarised): 2.6 min on 16 vCPUs (AMD EPYC)."]}}